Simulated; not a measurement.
{"formula": "Ca3Zn4Al2", "space_group": "C2/m", "property": "plasma frequency and Fermi velocity", "method": {"name": "r²SCAN", "program": "The DFT code and BoltzTraP2 26.3.1", "known_error": "In our tests on 28 metals, its plasma frequencies missed the measured ones by 13% in the median and were mostly too high, most of all in the magnets Fe and FeSn, at 1.7 and 2.6 times the measured."}, "notes": ["BoltzTraP2 interpolated the bands from 845 irreducible k-points. The sums over the Fermi surface are at 300 K, without spin–orbit coupling. The plasma frequency is Drude's, unscreened. All electrons are taken to have one mean free path λ, which isn't calculated. Correlations that make electrons heavier are left out."], "structure": {"cell": {"a": 10.936, "b": 4.467, "c": 8.57, "beta": 110.93}, "sites": [["Ca", "2a", 0, 0, 0], ["Ca", "4i", 0.3609, 0, 0.3119], ["Zn", "4i", 0.0887, 0, 0.4223], ["Zn", "4i", 0.2733, 0, 0.9353], ["Al", "4i", 0.3426, 0, 0.6767]], "relaxed_in": "r²SCAN", "starting_structure": "a calculated one from the Alexandria database"}, "values": {"plasma_frequency_eV": 4.23, "rms_fermi_velocity_1e5_m_per_s": 5.94, "resistivity_times_mean_free_path_1e-16_ohm_m2": 17.5, "lowest_plasma_frequency_eV": 3.6, "highest_plasma_frequency_eV": 4.72, "resistivity_times_mean_free_path_along_best_axis_1e-16_ohm_m2": 14.1, "resistivity_times_mean_free_path_along_worst_axis_1e-16_ohm_m2": 23.9}, "ground_state": {"method": "r²SCAN", "program": "dft", "energy_above_hull_meV_per_atom": 21, "magnetic_order": "none"}, "notes_on_the_results": {"notes": ["The plasma frequency is 4.72 eV along b, 4.29 along [101] and 3.60 at 14° from [10−1], with a root mean square of 4.23. On their own k-mesh, these sums have 0.42 states per eV and atom at the Fermi level.", "The resistivity times λ is 14.1 × 10⁻¹⁶ Ω m² along b, 16.9 at 3° from [101] and 23.9 at 18° from [10−1], with a harmonic mean of 17.5."]}, "run_times": {"this_property": ["r²SCAN single point with band energies, 5 runs (9 atoms, 240 k-points): from 11 s (bands at 128 k-points) to 18 s (bands at 320 k-points) on 16 vCPUs (AMD EPYC), summing to 78 s.", "BoltzTraP2, band interpolation and Boltzmann transport, 3 runs (9 atoms, 5 bands): from 7 s (128 irreducible k-points) to 11 s (845 irreducible k-points) on 4 vCPUs (AMD EPYC), summing to 26 s.", "Together these used 23 vCPU-minutes."]}}